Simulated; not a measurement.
{"material": "Al(111) on KCl(001) (rock salt structure)", "family": "metal films on oxides and halides", "design": {"metal": "Al(111)", "substrate": "KCl(001)"}, "interface": "Al(111) on KCl(001) (rock salt structure)", "metal_structure": "fcc", "model": "A clean film on a clean face, at 0 K. It is strained to a common cell with at least six of its atoms to a layer, and never to a smaller one or a multiple of that, even where the two lattices match, so it usually meets the face at many different sites. The work of adhesion is the work to part them, or twice the metal's surface energy if that is less. The contact angle follows from it by the Young–Dupré equation.", "method": "r²SCAN+rVV10 with PAW at 450 eV, in the DFT code. The learned potential PET-MAD searched for the face's reconstruction and the film's placing, and DFT relaxed the lowest that it found, with the ceramic's lower half held and the film's outer layers rigid. There is no dipole correction. Each material's crystal and surface energy, and an insulator's band edges, were calculated once beforehand, and aren't among this design's timed runs.", "check_against_measurements": {"summary": "The work of adhesion was compared with published wetting, mostly read at second hand (Harding 1970, Ogino 1973, Li 1992, Gladkikh 2015, and others). Nearly all is of liquid drops, whose works were divided by 0.78, the median ratio of the liquids' measured tensions to the calculated surface energies. On 46 pairs, changes were 0.73 J/m² off, against 0.84 for predicting none, but changes of substrate alone were no better than predicting none, and Fe, Co and Ni on silica came out about 1 J/m² too low. So the least change is supported only for a change of metal. A single contact angle, fitted to all pairs, does better, at 0.60. Pairs that reacted in the laboratory were left out, though some are allowed here, such as Ti on MgO. The angle was not scored, and the height and the barrier are unchecked. Three pairs that were found later, on Y₂O₃ and BaTiO₃, were missed by 0.4 to 0.6 J/m², and leave those figures nearly as they are. Only 16 of the listed crystals were compared, so the rest are unchecked, as are films of Sb, Bi and compounds.", "properties": {"work of adhesion": {"bar": "missed, with an error in a change of 0.73 J/m² where at most 0.45 was allowed, and 73% of signs right where 80% were needed", "least_change_taken_as_resolved": "0.8 J/m²"}}, "failed": {"a work of adhesion's change between two substrates": "an error in a change of 0.68 J/m², against a bar of 0.45 and 0.60 for predicting no change"}}, "work_of_adhesion_J_per_m2": 0.24, "work_to_part_J_per_m2": 0.24, "work_to_part_before_sides_relax_J_per_m2": 0.33, "work_to_part_by_PET_MAD_J_per_m2": 0.1, "given_back_as_sides_relax_J_per_m2": {"film": 0.04, "ceramic": 0.05}, "contact_angle_degrees": 140, "metal_surface_energy_J_per_m2": 1.03, "ceramic_surface_energy_mean_of_both_faces_J_per_m2": 0.21, "first_layer_above_highest_ceramic_atom_angstrom": 2.98, "first_layer_to_nearest_ceramic_atom": {"Al–K": {"least_angstrom": 3.6, "mean_angstrom": 3.95, "film_atoms": 17, "film_atoms_near_the_least": 9, "near_means_within_angstrom": 0.35}, "Al–Cl": {"least_angstrom": 2.65, "mean_angstrom": 3.87, "film_atoms": 17, "film_atoms_near_the_least": 2, "near_means_within_angstrom": 0.35}}, "in_the_top_angstrom_of_a_cell_of_the_bare_face": "1 Cl and 1 K", "area_angstrom2": 116.6, "film_principal_strains": [0.0288, -0.0323], "angle_as_laid_between_film_shortest_in_plane_bond_and_face_shortest_repeat_degrees": 10.3, "k_mesh": [3, 2, 1], "electron_barrier_with_HSE06_edges_eV": 2.55, "ceramic_HSE06_gap_on_its_mesh_eV": 6.6, "barrier_range_over_the_middle_atoms_eV": 0.52, "barrier_definition": "The bulk's HSE06 conduction edge, lined up on the electrostatic potential at the slab's middle atoms, less the slab's r²SCAN+rVV10 Fermi level. The range is the span of those atoms' line-ups. That span is between single sites of a thin, relaxed slab, and isn't the mean's error. In 173 test designs the innermost atoms alone moved the mean by at most about 0.25 eV.", "bulk_HSE06_and_r2SCAN_edges_seconds_on_16_CPUs": 6, "structure_relaxed_by_PET_MAD": {"cell_angstrom": [[4.409, 8.818, 0.0], [-8.818, 8.818, 0.0], [0.0, 0.0, 27.861]], "elements": ["K", "K", "K", "K", "K", "K", "Cl", "Cl", "Cl", "Cl", "Cl", "Cl", "K", "K", "K", "K", "K", "K", "Cl", "Cl", "Cl", "Cl", "Cl", "Cl", "K", "K", "K", "K", "K", "K", "Cl", "Cl", "Cl", "Cl", "Cl", "Cl", "Al", "Al", "Al", "Al", "Al", "Al", "Al", "Al", "Al", "Al", "Al", "Al", "Al", "Al", "Al", "Al", "Al", "Al", "Al", "Al", "Al", "Al", "Al", "Al", "Al", "Al", "Al", "Al", "Al", "Al", "Al", "Al", "Al", "Al", "Al", "Al", "Al", "Al", "Al", "Al", "Al", "Al", "Al", "Al", "Al", "Al", "Al", "Al", "Al", "Al", "Al", "Al", "Al", "Al", "Al", "Al", "Al", "Al", "Al", "Al", "Al", "Al", "Al", "Al", "Al", "Al", "Al", "Al"], "positions_angstrom": [[-2.203, 6.613, 5.518], [-2.203, 11.022, 5.518], [-6.612, 6.613, 5.518], [-6.612, 11.022, 5.518], [2.206, 6.613, 5.518], [-2.203, 2.204, 5.518], [-4.409, 4.409, 5.5], [-4.409, 8.818, 5.5], [-4.409, 13.227, 5.5], [-8.818, 8.818, 5.5], [0.0, 4.409, 5.5], [0.0, 8.818, 5.5], [-4.409, 4.409, 8.635], [-4.409, 8.818, 8.635], [-4.409, 13.227, 8.635], [0.0, 0.0, 8.635], [0.0, 4.409, 8.635], [0.0, 8.818, 8.635], [-2.204, 6.613, 8.635], [-2.204, 11.022, 8.635], [-6.613, 6.613, 8.635], [-6.613, 11.022, 8.635], [2.204, 6.613, 8.635], [-2.204, 2.204, 8.635], [-2.369, 6.633, 11.904], [-2.271, 11.092, 11.868], [-2.211, 15.428, 11.809], [-6.565, 10.969, 11.871], [2.353, 6.613, 11.916], [2.212, 11.028, 11.824], [-4.398, 4.36, 11.668], [-4.398, 8.836, 11.654], [-4.442, 13.224, 11.651], [-0.012, 0.051, 11.665], [-0.104, 4.458, 12.369], [0.087, 8.828, 12.368], [-2.755, 16.83, 15.445], [-3.804, 19.426, 15.46], [4.029, 13.164, 14.83], [2.183, 11.099, 15.453], [1.21, 13.704, 15.423], [0.105, 16.283, 15.46], [-0.918, 18.892, 15.462], [-1.988, 21.51, 15.467], [-3.062, 24.083, 15.509], [3.006, 15.759, 15.509], [1.952, 18.345, 15.472], [0.887, 20.959, 15.456], [-4.548, 14.75, 15.457], [-5.66, 17.328, 15.419], [4.739, 17.855, 14.816], [-0.644, 11.599, 15.444], [-1.687, 14.2, 15.462], [-2.993, 15.247, 17.759], [-4.042, 17.834, 17.756], [-5.074, 20.437, 17.737], [1.908, 9.529, 17.734], [0.9, 12.13, 17.732], [-0.137, 14.724, 17.763], [-1.189, 17.324, 17.766], [-2.222, 19.919, 17.752], [-3.281, 22.494, 17.76], [2.725, 14.178, 17.747], [1.675, 16.802, 17.766], [0.636, 19.396, 17.768], [-0.406, 21.995, 17.766], [-5.858, 15.769, 17.752], [4.521, 16.294, 17.757], [3.512, 18.862, 17.739], [-1.955, 12.648, 17.766], [-3.253, 13.645, 20.058], [-4.29, 16.238, 20.058], [-5.328, 18.832, 20.058], [1.674, 7.939, 20.058], [0.637, 10.533, 20.058], [-0.4, 13.126, 20.058], [-1.438, 15.72, 20.058], [-2.475, 18.313, 20.058], [-3.512, 20.907, 20.058], [2.453, 12.608, 20.058], [1.415, 15.201, 20.058], [0.378, 17.794, 20.058], [-0.66, 20.388, 20.058], [-1.697, 22.981, 20.058], [4.268, 14.682, 20.058], [3.231, 17.276, 20.058], [2.193, 19.869, 20.058], [-2.734, 16.757, 22.361], [-3.772, 19.35, 22.361], [4.009, 13.126, 22.361], [2.193, 11.051, 22.361], [1.156, 13.645, 22.361], [0.118, 16.238, 22.361], [-0.919, 18.832, 22.361], [-1.956, 21.425, 22.361], [-2.994, 24.019, 22.361], [2.971, 15.72, 22.361], [1.934, 18.313, 22.361], [0.896, 20.907, 22.361], [-4.55, 14.682, 22.361], [-5.587, 17.276, 22.361], [4.787, 17.794, 22.361], [-0.66, 11.57, 22.361], [-1.697, 14.164, 22.361]]}, "structure_relaxed_by_DFT": {"cell_angstrom": [[4.409, 8.818, 0.0], [-8.818, 8.818, 0.0], [0.0, 0.0, 27.861]], "elements": ["K", "K", "K", "K", "K", "K", "Cl", "Cl", "Cl", "Cl", "Cl", "Cl", "K", "K", "K", "K", "K", "K", "Cl", "Cl", "Cl", "Cl", "Cl", "Cl", "K", "K", "K", "K", "K", "K", "Cl", "Cl", "Cl", "Cl", "Cl", "Cl", "Al", "Al", "Al", "Al", "Al", "Al", "Al", "Al", "Al", "Al", "Al", "Al", "Al", "Al", "Al", "Al", "Al", "Al", "Al", "Al", "Al", "Al", "Al", "Al", "Al", "Al", "Al", "Al", "Al", "Al", "Al", "Al", "Al", "Al", "Al", "Al", "Al", "Al", "Al", "Al", "Al", "Al", "Al", "Al", "Al", "Al", "Al", "Al", "Al", "Al", "Al", "Al", "Al", "Al", "Al", "Al", "Al", "Al", "Al", "Al", "Al", "Al", "Al", "Al", "Al", "Al", "Al", "Al"], "positions_angstrom": [[-2.203, 6.613, 5.518], [-2.203, 11.022, 5.518], [-6.612, 6.613, 5.518], [-6.612, 11.022, 5.518], [2.206, 6.613, 5.518], [-2.203, 2.204, 5.518], [-4.409, 4.409, 5.5], [-4.409, 8.818, 5.5], [-4.409, 13.227, 5.5], [-8.818, 8.818, 5.5], [0.0, 4.409, 5.5], [0.0, 8.818, 5.5], [-4.409, 4.409, 8.635], [-4.409, 8.818, 8.635], [-4.409, 13.227, 8.635], [0.0, 0.0, 8.635], [0.0, 4.409, 8.635], [0.0, 8.818, 8.635], [-2.204, 6.613, 8.635], [-2.204, 11.022, 8.635], [-6.613, 6.613, 8.635], [-6.613, 11.022, 8.635], [2.204, 6.613, 8.635], [-2.204, 2.204, 8.635], [-2.301, 6.666, 11.872], [-2.236, 11.1, 11.828], [-2.205, 15.46, 11.784], [-6.582, 11.009, 11.841], [2.307, 6.636, 11.881], [2.218, 11.066, 11.816], [-4.39, 4.412, 11.687], [-4.389, 8.856, 11.695], [-4.432, 13.248, 11.695], [-0.013, 0.063, 11.688], [-0.07, 4.472, 12.362], [0.087, 8.867, 12.375], [-2.724, 16.849, 15.397], [-3.754, 19.442, 15.412], [4.05, 13.211, 15.004], [2.205, 11.142, 15.414], [1.179, 13.731, 15.377], [0.123, 16.32, 15.39], [-0.898, 18.913, 15.399], [-1.94, 21.52, 15.408], [-2.989, 24.118, 15.448], [2.997, 15.802, 15.445], [1.943, 18.386, 15.413], [0.903, 20.995, 15.394], [-4.526, 14.77, 15.394], [-5.578, 17.362, 15.371], [4.784, 17.88, 14.997], [-0.64, 11.652, 15.398], [-1.679, 14.237, 15.4], [-2.994, 15.23, 17.714], [-4.039, 17.827, 17.722], [-5.067, 20.424, 17.701], [1.908, 9.516, 17.682], [0.898, 12.125, 17.714], [-0.139, 14.713, 17.717], [-1.182, 17.304, 17.719], [-2.214, 19.9, 17.714], [-3.286, 22.483, 17.699], [2.738, 14.168, 17.69], [1.67, 16.785, 17.724], [0.635, 19.384, 17.721], [-0.401, 21.978, 17.727], [-5.844, 15.749, 17.712], [4.528, 16.286, 17.719], [3.519, 18.844, 17.689], [-1.956, 12.629, 17.716], [-3.269, 13.619, 19.962], [-4.307, 16.213, 19.962], [-5.344, 18.806, 19.962], [1.658, 7.914, 19.962], [0.621, 10.507, 19.962], [-0.416, 13.101, 19.962], [-1.454, 15.694, 19.962], [-2.491, 18.288, 19.962], [-3.529, 20.881, 19.962], [2.436, 12.582, 19.962], [1.399, 15.175, 19.962], [0.362, 17.769, 19.962], [-0.676, 20.362, 19.962], [-1.713, 22.956, 19.962], [4.252, 14.657, 19.962], [3.214, 17.25, 19.962], [2.177, 19.844, 19.962], [-2.751, 16.732, 22.266], [-3.788, 19.325, 22.266], [3.992, 13.101, 22.266], [2.177, 11.026, 22.266], [1.14, 13.619, 22.266], [0.102, 16.213, 22.266], [-0.935, 18.806, 22.266], [-1.973, 21.4, 22.266], [-3.01, 23.993, 22.266], [2.955, 15.694, 22.266], [1.918, 18.288, 22.266], [0.88, 20.881, 22.266], [-4.566, 14.657, 22.266], [-5.604, 17.25, 22.266], [4.77, 17.769, 22.266], [-0.676, 11.545, 22.266], [-1.713, 14.138, 22.266]]}, "notes_on_the_results": {"warnings": ["The ceramic's top, from which the height is taken, is at its highest Cl, and 0.60 Å above the bare face's. Of the atoms in its outer 1 Å, 2 of 6 Cl have risen by 0.59 to 0.60 Å and 2 of 6 K have risen by 0.12 to 0.13 Å. The rest have kept their heights within 0.1 Å."]}, "run_times": ["search of a film's placings with PET-MAD (104 atoms): 71 s on 16 vCPUs (AMD EPYC).", "r²SCAN+rVV10 relaxation of a slab, 5 runs (36 to 104 atoms): 31 to 175 s each on 16 vCPUs (AMD EPYC).", "r²SCAN+rVV10 levels of a slab (104 atoms): 38 s on 16 vCPUs (AMD EPYC)."]}